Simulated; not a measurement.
{"formula": "Zr4Pd2In5", "space_group": "P2/m", "property": "magnetic moments under pressure", "method": {"name": "r²SCAN, from cells of slightly less and more volume with the shape and atoms relaxed, at 0 K", "program": "dft", "known_error": "In our tests of r²SCAN on three strongly magnetic metals, the net moment's fall with pressure was within 12% of the measured one in two of them, but three times too small in YFe₂, and in 29 crystals whose d ln m/d ln V was 1 or more, another meta-GGA found no magnetic order in half, and typically differed by a factor of two in the rest."}, "caution": "Some of these results are doubtful; see the notes after them.", "values": {"log_moment_slope_with_log_volume": null, "hydrostatic_bulk_modulus_GPa": 97.2}, "structure": {"cell": {"a": 7.547, "b": 3.223, "c": 9.572, "beta": 94.53}, "sites": [["Zr", "2m", 0.2618, 0, 0.5583], ["Zr", "2m", 0.3253, 0, 0.1305], ["Pd", "2n", 0.4305, 0.5, 0.3627], ["In", "1b", 0, 0.5, 0], ["In", "2n", 0.0489, 0.5, 0.3171], ["In", "2n", 0.3248, 0.5, 0.847]], "relaxed_in": "r²SCAN", "starting_structure": "a calculated one from the Alexandria database"}, "ground_state": {"method": "r²SCAN", "program": "dft", "energy_above_hull_meV_per_atom": 52, "magnetic_order": "antiferromagnetic"}, "notes_on_the_results": {"notes": ["With 2% less and more volume (steps of 0.02 in ln V), and the shape and atoms relaxed, in the same magnetic order, the pressure changes by +2.03 and −1.86 GPa, which is a bulk modulus of 97.2 GPa. Each 1% of volume changes a by 0.34%, b by 0.50% and c by 0.16%, and the angles too.", "The integral of the spin density's size, which is 0.17 μB per atom, changes by −2.14% when squeezed and by +1.20% when stretched. Those make no single slope, as where the spin state changes. The squeezed side alone gives a d ln m/d ln V of 1.07 and the stretched side 0.60, and neither counts as a result.", "The remaining notes are on the crystal's structure and ground state.", "DFT often gives a metal weak moments that the real one lacks, so this one's may not be real."]}, "run_times": {"this_property": ["r²SCAN relaxation in a fixed cell, 9 runs (22 atoms, 200 k-points, spin-polarised): from 51 s (2 steps) to 5.0 min (4 steps) on 16 vCPUs, summing to 29 min."]}}